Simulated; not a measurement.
{"formula": "Ti6IrIn", "space_group": "Pm-3", "property": "magnetic ground state among collinear orders", "method": {"name": "r²SCAN", "program": "dft", "known_error": "On metals with no moment on V to Ni or in an f shell in our tests, it told rightly whether a magnet has a net moment or is an antiferromagnet in 4 of 7, gave moments to 7 of 18 that have no magnetic order, and made weak magnets' moments several times too large. Its competing phases and elements may have used any of our builds. Put on one zero, their energies agreed within 0.13 meV per atom in nine of ten, but about one magnetic run in fifty ended in another state."}, "notes": ["The moments are spins alone, and a site's is that within a sphere whose radius is about 0.4 of its atom's shortest bond.", "The values with spin–orbit coupling rest on a further run, with no atom moved and the spins started along c. All the others leave it out."], "caution": "Some of these results are doubtful; see the notes after them.", "structure": {"cell": {"a": 5.112}, "sites": [["Ti", "6f", 0.2361, 0, 0.5], ["Ir", "1a", 0, 0, 0], ["In", "1b", 0.5, 0.5, 0.5]], "relaxed_in": "r²SCAN", "starting_structure": "a calculated one from the Open Quantum Materials Database"}, "values": {"magnetic_order": "antiferromagnetic", "kind_of_order_is_decided_in_this_method": true, "net_moment_μB_per_formula_unit": 0.0, "site_moments_μB": {"Ti": [0.28, -0.28]}, "with_spin_orbit": {"sizes_of_spin_moments_μB": {"Ti": 0.29}}, "without_it_on_the_same_k_points": {"sizes_of_spin_moments_μB": {"Ti": 0.29}}, "list_of_orders": [{"order": "the ground state's order (spins opposed in all of the Ti–Ti pairs at 2.69 Å)", "energy_meV_per_magnetic_atom": -4.0}, {"order": "no moments", "energy_meV_per_magnetic_atom": 0}]}, "ground_state": {"method": "r²SCAN", "program": "dft", "energy_above_hull_meV_per_atom": 43}, "notes_on_the_results": {"notes": ["By their coarse meshes of k-points, the list's energies can be several meV off.", "Spins are parallel out to 2.41 Å, and opposed in all of the Ti–Ti pairs at 2.70 Å and in half at 3.13 Å. The spins form (111) layers 1.4 to 1.6 Å apart, two up and two down. DFT often gives a metal weak moments that the real one lacks, so this one's may not be real.", "This is the lowest state found from eight collinear starts. The list's distances and energies, per Ti, are from rougher runs with fewer k-points, on the structure relaxed from parallel spins. With the two compared states relaxed and with the full k-points, this state lies 4.9 meV per Ti below the state without moments.", "In its magnetic order, a distortion strains the crystal by up to 0.5% and shifts atoms by up to 0.01 Å, which is averaged out in the structure that is given."]}}